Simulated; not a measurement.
{"material": "amorphous Si₉₀Sr₁₀ oxide", "nominal_atomic_percent": {"O": 65.52, "Si": 31.03, "Sr": 3.45}, "how_its_cells_were_made": "The learned potential PET-MAD-S 1.6 cooled 6 melts of about 100 atoms (starting temperature 4200 to 4500 K) at 91 to 99 K/ps, with its pressure corrected to DFT's, to 45% of their starting temperature, and then to 300 K in a few ps. VASP, in r²SCAN+rVV10 without spin, then relaxed each glass's atoms and volume at 0 K. Springs kept the hot anions from pairing. So fast a quench leaves more disorder than a real glass has, and the composition may really crystallise or unmix.", "cell": "Number 6 of 6. One cell's values scatter about the glass's.", "atoms_in_the_cell": {"O": 66, "Si": 31, "Sr": 4}, "structure": {"method": "A learned potential's quench, last relaxed in r²SCAN+rVV10 by our DFT code.", "cubic_cell_side_angstrom": 11.663, "positions_angstrom": {"O": [[6.69, 9.19, 1.47], [0.55, 8.14, 11.11], [0.45, 10.69, 0.16], [11.23, 8.8, 3.78], [9.66, 4.39, 1.8], [10.37, 4.63, 7.64], [9.78, 7.16, 7.04], [2.69, 5.81, 5.52], [3.72, 8.01, 8.7], [8.46, 11.18, 1.42], [8.68, 9.23, 3.21], [5.08, 4.1, 2.24], [6.38, 6.29, 7.14], [9.66, 1.36, 11.46], [7.23, 11.12, 8.34], [6.25, 5.8, 4.43], [4.5, 8.09, 3.59], [11.55, 5.81, 5.63], [6.66, 4.15, 8.6], [10.72, 2.3, 9.05], [8.8, 8.94, 8.72], [1.92, 1.16, 0.4], [8.19, 6.31, 9.04], [2.05, 3.77, 0.46], [1.5, 3.2, 9.54], [6.76, 10.97, 3.46], [6.16, 1.75, 7.51], [1.23, 6.79, 3.58], [5.09, 0.54, 5.12], [11.34, 3.39, 11.37], [0.83, 0.58, 9.76], [0.89, 1.7, 4.81], [6.63, 3.72, 5.93], [0.89, 5.6, 10.48], [9.8, 6.86, 2.7], [10.64, 7.13, 9.42], [4.7, 2.09, 0.33], [4.64, 11.32, 7.64], [8.82, 5.28, 5.58], [5.47, 0.82, 9.83], [7.89, 3.87, 3.69], [7.84, 6.24, 1.0], [6.16, 8.76, 8.68], [8.81, 1.96, 2.21], [0.94, 1.68, 7.37], [0.56, 2.4, 2.28], [7.16, 1.42, 0.13], [10.46, 6.25, 0.24], [10.41, 3.08, 3.99], [1.36, 8.77, 1.83], [5.4, 11.13, 0.38], [5.51, 1.49, 2.73], [1.21, 4.21, 4.06], [10.46, 9.0, 1.28], [5.09, 8.56, 11.08], [5.63, 6.38, 9.72], [7.31, 9.95, 10.68], [3.15, 2.4, 2.42], [9.08, 3.68, 9.96], [4.13, 10.79, 3.17], [2.15, 9.25, 4.22], [8.54, 2.74, 7.48], [3.14, 2.58, 6.09], [2.8, 10.74, 10.53], [4.2, 9.78, 5.6], [2.55, 0.03, 6.16]], "Si": [[1.6, 11.58, 11.09], [1.09, 4.06, 10.87], [1.09, 8.38, 3.38], [0.35, 2.86, 3.82], [5.92, 0.42, 8.35], [8.5, 1.05, 0.93], [3.76, 9.41, 3.99], [6.69, 5.81, 8.59], [10.02, 8.45, 2.76], [5.37, 0.12, 3.56], [7.42, 9.68, 9.09], [1.9, 2.42, 1.39], [5.66, 0.94, 11.42], [1.29, 5.68, 4.78], [6.95, 3.13, 7.39], [11.43, 6.76, 10.76], [10.12, 2.67, 10.69], [7.65, 10.16, 2.39], [9.19, 3.35, 2.93], [9.33, 5.95, 1.39], [0.29, 9.18, 0.67], [7.4, 4.82, 4.93], [6.07, 9.69, 0.05], [9.3, 7.39, 8.57], [10.14, 5.72, 6.39], [5.05, 7.89, 9.55], [4.14, 11.34, 6.1], [0.73, 1.93, 8.9], [1.94, 1.59, 6.06], [9.6, 3.48, 8.4], [4.69, 2.63, 1.87]], "Sr": [[4.66, 7.26, 6.03], [4.2, 4.02, 4.65], [5.81, 6.48, 2.1], [2.4, 9.89, 8.47]]}}, "density": {"method": "The volume that VASP's r²SCAN+rVV10 gave after the learned potential's quench.", "known_error": "It was 4% from the measured density (root mean square) in 45 oxide glasses and dense films.", "g_per_cm3": 2.38}, "thermal_conductivity": {"method": "Calculated by the harmonic theory of Allen and Feldman, in r²SCAN+rVV10 without spin, by our plane-wave PAW DFT code. That relaxed the cell's atoms again at its volume, to 0.003 eV/Å, and found its force constants by perturbation theory, at 500 eV and Γ. They were interpolated to 4×4×4 wavevectors, with the long-ranged forces of the Born charges. A mode's diffusivity sums its couplings to the others by the heat flux, and we gave that sum's delta function a Gaussian's standard deviation of 1.4 meV, which is four spacings of the lower half of the modes. The modes have Bose–Einstein statistics, and the structure is frozen at every temperature. Anharmonicity, the long free paths of sound waves, any electrons' heat and a film's interfaces are left out.", "known_error": "It usually reads low, and it failed its check on films. For about 55 bulk oxide glasses at room temperature, it gave a median 0.8 of the measured value, and 0.65 to 1.1 for eight in ten. About a quarter of those were measured as diffusivities, which we multiplied by our own heat capacities. For 19 oxide and nitride films the median was 0.8 too, but that range was 0.5 to 1.6, and it predicted the changes between one laboratory's films no better than assuming none. In–Zn and In–Ga–Zn oxides read 0.45 to 0.75, and no oxide of Hf or Zr could be checked. Other temperatures are nearly unchecked, and the cold values can be much lower still, as Si₃N₄'s was at 100 K.", "at_300_k_w_per_m_k": 0.748, "along_x_y_and_z_at_300_k_w_per_m_k": [0.592, 0.804, 0.847], "by_temperature_w_per_m_k": {"100 K": 0.391, "150 K": 0.528, "200 K": 0.624, "250 K": 0.695, "300 K": 0.748, "400 K": 0.822, "500 K": 0.869, "600 K": 0.901}}, "dielectric_response": {"method": "Perturbation theory in r²SCAN+rVV10 by our DFT code, on a shifted 2×2×2 mesh, with the ions' part from the harmonic modes at Γ. One soft mode can dominate that part in a cell.", "known_error": "These weren't themselves checked against measurements. In 356 oxide cells both constants were a median 2% above those of a method in VASP, whose static constant erred by about 25% against measured oxides. That one was 1.6 to 1.8 times too high for five of nine films with much La or Zr, and only 0.4 to 0.6 of the four highest measured constants, those of Nb₂O₅, SrTa₂O₆, LaLuO₃ and a bismuth borate.", "electronic_dielectric_constant": 2.18, "static_dielectric_constant": 4.73, "mean_born_charges_e": {"O": -1.61, "Si": 3.12, "Sr": 2.36}}, "run_times": ["r²SCAN+rVV10 relaxation, perturbation theory with a field and Allen–Feldman sums in our DFT code (101 atoms): 514 s on 16 vCPUs (AMD EPYC)."]}